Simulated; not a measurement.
{"formula": "Ba2PdAuP2", "space_group": "P-6m2", "property": "optical response and colour of a metal", "method": {"name": "r²SCAN+rVV10", "program": "dft", "known_error": "In our tests on 21 metals, its reflectance near 633 nm missed the measured one by 4 percentage points in the median, but by 19 to 28 in copper, TiN and AuAl₂, and in an earlier test by 38 in VN."}, "notes": ["The spectrum is that of independent particles, without local fields or spin–orbit coupling. The free electrons' damping isn't calculated, but taken as 0.1 eV. The transitions between bands are smeared by 0.1 eV, and their lifetimes, which would smooth peaks and dips, are left out.", "A reflectance is a flat surface's at normal incidence, and the colour is that of its mirror reflection in daylight. They and ε are means over polarisations. The film is free-standing and has that mean ε, and the sunlight is AM1.5G. The sphere is far smaller than the wavelength, and a value for a range is a mean over photon energy. The dip is the lowest clear local minimum from 390 to 750 nm, and its place is only rough.", "The lowest plasmon is taken as the first energy at which ε₁ rises through zero with an ε₂ under 2, or under 5 if that zero is sharp. The strongest peak of energy loss can lie far higher."], "values": {"unscreened_plasma_energy_of_free_electrons_eV": 3.46, "least_unscreened_plasma_energy_over_polarisations_eV": 0.24, "polarisation_of_plasmon_and_onset": "across c", "lowest_plasmon_eV": 1.64, "interband_onset_eV": null, "width_of_clear_window_above_plasmon_eV": 0.0, "reflectance_percent": {"450 nm": 31, "550 nm": 41, "633 nm": 33, "650 nm": 32}, "permittivity_at_633_nm": {"ε1": 7.1, "ε2": 7.8}, "dip_in_reflectance": {"wavelength_nm": 730, "reflectance_percent": 27}, "interband_ε2": {"0.5 eV": 1.2, "0.75 eV": 15, "1 eV": 20, "1.25 eV": 9.0, "1.5 eV": 4.7, "2 eV": 8.5, "3 eV": 6.7, "5 eV": 7.1}, "colour_CIELAB": {"L*": 68, "a*": -6, "b*": 9, "C*": 11}, "sunlight_absorbed_by_an_opaque_piece_percent": 58, "daylight_through_a_10_nm_film_percent": 46, "width_of_hyperbolic_range_eV": 0.29, "absorption_of_a_small_sphere_in_water_um2_per_um3": {"400 to 700 nm": 18, "700 to 1350 nm": 9.6}, "mean_interband_ε2_from_800_to_2500_nm": 11}, "structure": {"cell": {"a": 4.291, "c": 9.301}, "sites": [["Ba", "2g", 0, 0, 0.2412], ["Pd", "1c", "1/3", "2/3", 0], ["Au", "1f", "2/3", "1/3", 0.5], ["P", "1d", "1/3", "2/3", 0.5], ["P", "1e", "2/3", "1/3", 0]], "relaxed_in": "r²SCAN+rVV10", "starting_structure": "a calculated one from the Open Quantum Materials Database"}, "ground_state": {"method": "r²SCAN+rVV10", "program": "dft", "energy_above_hull_meV_per_atom": 11, "magnetic_order": "none"}, "notes_on_the_results": {"notes": ["The free electrons' plasma energy is 3.46 eV (4.2 across c and 0.2 along c). The plasmon is given for light polarised across c, where the crystal conducts best. With the transitions between bands, the lowest plasmon lies at 1.64 eV, where that polarisation's ε₁ rises through zero and ε₂, with the free electrons' part, is 4.5. With such a loss a zero counts only if its width is under a fifth of its energy, and this one's width is 0.27 eV, which depends on the assumed damping. By axis, the lowest plasmons are: 1.64 eV across c and none under 8 eV (a zero at 5.96 eV is too damped) along c.", "Up to 8 eV, the mean ε₂ of the transitions between bands has local peaks of 19 at 1.0 eV, 11 at 2.1 eV and 7.6 at 4.8 eV. For light polarised across c, the ε₂ of the transitions between bands is already over 1 at 0.3 eV, the lowest energy that is looked at, so no onset is given. It is over 1 at the plasmon, so no clear window, in which it would stay under 1, opens there.", "At 633 nm, depending on the polarisation, it reflects 35% across c and 30% along c, a contrast of 5 points.", "Between 0.5 and 5 eV, a small sphere of it in water absorbs with its most prominent peak at 1.56 eV, where its cross-section for each volume is 25 μm² per μm³ and ε is −2.8 + 4.6i for the polarisation that absorbs most. By 5 eV that cross-section has risen further, to 48. The sphere's plasmon needs ε₁ near −3.5 and a small ε₂.", "From 0.3 eV, the lowest energy that is looked at, to 0.59 eV the crystal is hyperbolic: ε₁ is negative for one polarisation and positive for another, and in both larger in size than ε₂. The loss matters least at 0.42 eV, where ε is −73 + 23i across c and 9.8 + 0.08i along c. Its upper end is set by the negative ε₁, and just beyond it ε is −16 + 16i across c."]}, "run_times": {"this_property": ["r²SCAN+rVV10 single point with independent-particle optics (6 atoms, 500 k-points, 91 bands, k·p interpolation between the k-points): 65 s on 4 vCPUs (AMD EPYC)."]}}